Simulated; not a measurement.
{"formula": "CuMg2GaSe4", "space_group": "I-42m", "property": "band gap's change with temperature", "method": {"name": "the non-adiabatic theory of Allen, Heine and Cardona, with r²SCAN's electrons and harmonic phonons from displaced atoms in a supercell, and a learned potential's thermal expansion", "program": "VASP 6.6.1, with our DFT code for the Born charges, the electronic permittivity and the expansion's effect on the gap; UPET 0.3.1 for the learned potentials; phonopy 4.13.0 to test the phonons; and our own scripts for the force constants, the longest polar waves, Fröhlich's estimate and the expansion", "known_error": "In our tests on tetrahedral group IV, III–V and II–VI semiconductors, 12 slopes near 300 K were typically 12% off measurement, mostly too gentle, and 15 zero-point shifts 40% off (most against the values in Miglio et al., arXiv:2011.12765), mostly too large in size, but other crystals may err far more: in LiH the method missed nearly all of the gap's measured fall from 0 to 300 K."}, "notes": ["Each shift, and each change of the cell, is from the static crystal, whose atoms are at rest. A band edge's shift is positive upward in energy. The edges' wave vectors are the ground state's, and a real or warm crystal may order its valleys otherwise. Excitons, spin–orbit coupling and the phonons' anharmonicity are left out.", "The thermal expansion is by the quasi-harmonic approximation to first order, in the learned potential PET-OMAD, on a structure that the potential relaxed and DFT didn't. Its strains are put on the cell that is given, and DFT gives their effect on the gap.", "Such potentials' expansions are typically 10 to 20% off measurement, and sometimes far more, and they often err on which axis expands more.", "The phonons were calculated in one supercell, of 64 atoms and with one wave vector for its electrons, and interpolated to a mesh of 18×18×18, with a correction for longer polar waves.", "The interpolation has the atoms' dipoles but not their quadrupoles, which overstates the piezoelectric coupling to sound, and can steepen the gap's fall by a few hundredths of a meV/K.", "The real gap of some compounds of Cu widens with warming. If this is such a crystal, even the slope's sign may be wrong. After our tests, and with our DFT code, this method gave PbTe +0.03 meV/K in all and −0.08 at a fixed lattice, against a measured +0.3 to +0.5 (quoted in arXiv:1809.02643).", "Fröhlich's binding, αħω, is what the field of the polar phonons alone would give a carrier at its band edge, and is only for comparison. Its mass is the square of the mean of √m over directions and over the edge's bands, a polar phonon's energy from the edge.", "The gap at 300 K is the ground state's gap plus the shift, so it has that gap's error.", "The remaining notes are on the crystal's structure and ground state.", "r²SCAN puts Cu's and Ag's filled d levels too high, so such a compound's gap is typically 0.6 to 1.1 eV too narrow, and can close."], "values": {"slope_at_300_K_meV_per_K": -0.5, "zero_point_shift_meV": -100, "shift_at_300_K_meV": -199, "change_from_0_to_300_K_meV": -99, "band_gap_at_300_K_in_r²SCAN_eV": 1.23, "by_vibrations_at_a_fixed_lattice": {"slope_at_300_K_meV_per_K": -0.41, "zero_point_shift_meV": -77, "shift_at_300_K_meV": -161}, "by_thermal_expansion": {"slope_at_300_K_meV_per_K": -0.1, "zero_point_shift_meV": -23, "shift_at_300_K_meV": -38}, "valence_edge_at_a_fixed_lattice": {"at": "Γ", "slope_at_300_K_meV_per_K": 0.17, "zero_point_shift_meV": 44, "shift_at_300_K_meV": 77}, "conduction_edge_at_a_fixed_lattice": {"at": "Γ", "slope_at_300_K_meV_per_K": -0.23, "zero_point_shift_meV": -33, "shift_at_300_K_meV": -84}, "frohlich_coupling": {"hole": 0.99, "electron": 0.37}, "frohlich_binding_meV": {"hole": 36, "electron": 13}, "frohlich_mass_m_e": {"hole": 1.3, "electron": 0.17}, "mean_electronic_permittivity": 6.1, "mean_static_permittivity": 8.5, "mean_polar_phonon_meV": 36, "mean_phonon_meV": 21, "rms_displacement_along_one_axis_pm": {"Mg": {"0 K": 6.0, "300 K": 11.7}, "Cu": {"0 K": 5.6, "300 K": 14.1}, "Ga": {"0 K": 4.4, "300 K": 10.4}, "Se": {"0 K": 4.4, "300 K": 10.4}}, "volume_change_in_a_learned_potential_percent": {"0 K": 0.5, "300 K": 0.81}, "axes_change_at_300_K_in_a_learned_potential_percent": {"a": 0.33, "c": 0.14}}, "structure": {"cell": {"a": 5.779, "c": 11.509}, "sites": [["Cu", "2a", 0, 0, 0], ["Mg", "4d", 0, 0.5, 0.25], ["Ga", "2b", 0, 0, 0.5], ["Se", "8i", 0.2481, 0.2481, 0.3837]], "relaxed_in": "r²SCAN", "starting_structure": "a calculated one, made by putting other elements into a structure from the Materials Project or the Crystallography Open Database and relaxing it with the learned potential PET-OMat"}, "ground_state": {"method": "r²SCAN", "program": "our DFT code", "energy_above_hull_meV_per_atom": 30, "band_gap_eV": 1.43, "magnetic_order": "none"}, "repeats": [{"of": "the gap with temperature", "report": ["The gap with temperature isn't repeated, since only one program here has this theory in r²SCAN."]}], "notes_on_the_results": {"notes": ["A second learned potential, PET-MAD, gives its own expansion, likewise of a structure that it relaxed, which moves the gap by −22 meV at 0 K and −39 meV at 300 K, with a slope of −0.101 meV/K.", "Halving that mesh moves the shifts at 0 and 300 K by 7 and 1 meV, and the slope by 0.04 meV/K.", "In VASP's runs for the vibrations, the gap between the wave vectors of the ground state's edges is 1.43 eV before any shift."]}, "run_times": {"this_property": ["Our DFT code, r²SCAN single point, 8 runs (8 atoms): from 11 s (147 k-points) to 13 s (200 k-points) on 4 vCPUs (AMD EPYC), summing to 96 s.", "Our DFT code, r²SCAN DFPT permittivity and Born charges with their ground state (8 atoms, 147 k-points, further k-points of its own for the field's response): 74 s on 4 vCPUs (AMD EPYC 9R45).", "The learned potential PET-OMAD, relaxation, and quasi-harmonic phonons in supercells (8-atom unit cell): 1.7 min on 4 vCPUs (AMD EPYC).", "Our DFT code, r²SCAN single point with band energies, 7 runs (8 atoms, 75 k-points, bands at 37 k-points): 12 to 14 s each on 4 vCPUs (AMD EPYC), summing to 92 s.", "The learned potential PET-MAD, relaxation, and quasi-harmonic phonons in supercells (8-atom unit cell): 3.3 min on 4 vCPUs (AMD EPYC)."]}}